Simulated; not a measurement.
{"formula": "Pb3TcO6", "space_group": "Cmc2_1", "property": "magnetic ground state among collinear orders", "method": {"name": "r²SCAN+rVV10", "program": "dft", "known_error": "On insulators without a U in our tests, it told rightly whether a magnet has a net moment or is an antiferromagnet in 124 of 135, missed measured ordered moments by 0.4 μB on average, and gave an order to 9 of 22 that really have none. Its competing phases and elements may have used any of our builds. Put on one zero, their energies agreed within 0.13 meV per atom in nine of ten, but about one magnetic run in fifty ended in another state."}, "notes": ["The moments are spins alone, and a site's is that within a sphere whose radius is about 0.4 of its atom's shortest bond. That holds only a third to three quarters of a 4d or 5d ion's spin.", "A label such as O1 counts that element's sites, in the structure's order.", "The values with spin–orbit coupling rest on a further run, with no atom moved and the spins started along c. All the others leave it out.", "Without a U, the gap in r²SCAN+rVV10 of a compound with moments on an open d shell can be several times too narrow."], "caution": "Some of these results are doubtful; see the notes after them.", "structure": {"cell": {"a": 9.265, "b": 12.756, "c": 5.995}, "sites": [["Pb", "4a", 0, 0.0962, 0], ["Pb", "8b", 0.2022, 0.4124, 0.0217], ["Tc", "4a", 0, 0.2932, 0.544], ["O", "4a", 0, 0.2621, 0.2602], ["O", "4a", 0, 0.4326, 0.5569], ["O", "8b", 0.1503, 0.2349, 0.679], ["O", "8b", 0.1617, 0.0108, 0.2556]], "relaxed_in": "r²SCAN+rVV10", "starting_structure": "a calculated one from the Open Quantum Materials Database"}, "values": {"magnetic_order": "antiferromagnetic", "kind_of_order_is_decided_in_this_method": true, "net_moment_μB_per_formula_unit": 0.0, "site_moments_μB": {"Tc": [0.4, -0.4], "O1": [0.08, -0.08], "O2": [0.05, -0.05], "O3": [0.04, -0.04]}, "with_spin_orbit": {"sizes_of_spin_moments_μB": {"Tc": 0.39}}, "without_it_on_the_same_k_points": {"sizes_of_spin_moments_μB": {"Tc": 0.4}}, "list_of_orders": [{"order": "the ground state's order (spins opposed in none of the Tc–Tc pairs at 5.63 Å and all at 6.07 Å)", "energy_meV_per_magnetic_atom": -2.4}, {"order": "spins opposed in half of the Tc–Tc pairs at 5.63 Å and none at 6.07 Å", "energy_meV_per_magnetic_atom": -1.6}, {"order": "spins opposed in half of the Tc–Tc pairs at 5.63 Å and half at 6.07 Å", "energy_meV_per_magnetic_atom": -1.5}, {"order": "spins opposed in all of the Tc–Tc pairs at 5.63 Å and none at 6.07 Å", "energy_meV_per_magnetic_atom": -1.3}, {"order": "parallel spins", "energy_meV_per_magnetic_atom": 0}]}, "ground_state": {"method": "r²SCAN+rVV10", "program": "dft", "energy_above_hull_meV_per_atom": 58}, "notes_on_the_results": {"notes": ["By their coarse meshes of k-points, the list's energies can be several meV off.", "Spins are parallel out to 5.99 Å, and opposed in all of the Tc–Tc pairs at 6.07 Å and in all at 7.88 Å. The spins form alternating (101) layers, 2.5 Å apart.", "This is the lowest state found from eight collinear starts. The list's distances and energies, per Tc, are from rougher runs with fewer k-points, on the structure relaxed from parallel spins. With the full k-points, and relaxed only where that promised a gain, this state lies 2.5 meV per Tc below parallel spins. Relaxing this order promised next to no gain, so its structure is the one to which the parallel start relaxed. The list leaves out further states, from −1.2 up.", "The ground state's band edges weren't searched for again with spin–orbit coupling, so its gap with that may be too wide."]}}